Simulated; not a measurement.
{"series": "SiH4* + I* → SiH3* + HI* on tetragonal MoSi₂(112)", "what_changes": "the layer that covers the face", "about": "These values are gathered from the members' own records, and the series may have further members that aren't given here. A pair of members is compared in the methods that have both. The methods disagree on it if two put it in opposite orders, each by more than any stated margin, and it's otherwise too close to tell if one is within that margin. Signs are counted likewise. A percentage is null where the mean size is within the margin. Agreement between methods doesn't show that they're right.", "quantities": [{"quantity": "the top above the reactants, in eV", "methods_and_checks": ["Plane-wave PAW DFT. rev-vdW-DF2 made the structures and vibrations, from starts that learned potentials proposed, and r²SCAN+rVV10, optB88-vdW and RPBE are single points on those structures. optB88-vdW is close kin to rev-vdW-DF2, so their agreement shows little. RPBE has no dispersion, so it binds large fragments too weakly, to the slab and to each other. A star marks what is adsorbed. Energies are electronic, with no zero-point energy unless they say so. PET-MAD ran with D3 dispersion. A covered cell keeps its whole layer, and no barrier to getting through that is counted. Against 15 barriers of small molecules on Ru, Rh, Ir and NiAl, derived from measurements (three are those of functionals that match molecular beams, one of them RPBE), the mean absolute error was 0.41 eV (46% of the mean size) in rev-vdW-DF2, 0.50 (55%) in r²SCAN+rVV10, 0.35 (39%) in optB88-vdW and 0.16 (18%) in RPBE. On average rev-vdW-DF2 put the 7 from the gas 0.56 eV (77%) too low, the 5 splittings on the surface 0.29 eV (31%) too low and the 3 recombinations 0.28 eV (22%) too high. In rev-vdW-DF2, 29 differences between them of over 0.2 eV (0.87 on average) were 58% off, and 86% had the right sign. So rev-vdW-DF2 missed our pass mark (0.2 eV and 25%, with differences under 50% off and 85% right in sign). RPBE met it. Trends between faces are barely tested. No measured case had a halogen, a precursor or a large ligand, or was on Mo or a silicide. That check is of clean faces. Among spectators only two values were checked, water's binding among O on Ru and CO's barrier to burning among O on Rh (with 0.44 of a layer, against the measured 0.5), and the mean absolute error was 0.18 eV (20% of the mean size) in rev-vdW-DF2, 0.33 (37%) in r²SCAN+rVV10, 0.18 (21%) in optB88-vdW and 0.27 (30%) in RPBE. These are too few for a pass."], "members": [{"member": "none", "rev-vdW-DF2": 1.11, "r²SCAN+rVV10": 1.14, "optB88-vdW": 1.21, "RPBE": 1.29}, {"member": "I*, 7 in the cell, or 5.6 a nm²", "note": "Its own record lists doubts. ", "rev-vdW-DF2": 1.4, "r²SCAN+rVV10": 1.57, "optB88-vdW": 1.52, "RPBE": 1.92}], "agreement": {"margin": 0.05, "all methods but RPBE": {"on_each_member's_sign": {"agree": 2, "disagree": 0}, "on_each_pair's_order": {"agree": 1, "disagree": 0}}, "all methods": {"on_each_member's_sign": {"agree": 2, "disagree": 0}, "on_each_pair's_order": {"agree": 1, "disagree": 0}}, "r²SCAN+rVV10 against rev-vdW-DF2": {"on_each_member's_sign": {"agree": 2, "disagree": 0}, "on_each_pair's_order": {"agree": 1, "disagree": 0}, "mean_difference": 0.1, "mean_absolute_difference_as_percent_of_the_mean_size": 8.0, "mean_absolute_difference_in_changes_between_members_as_percent_of_their_mean_size": 48.3}, "optB88-vdW against rev-vdW-DF2": {"on_each_member's_sign": {"agree": 2, "disagree": 0}, "on_each_pair's_order": {"agree": 1, "disagree": 0}, "mean_difference": 0.11, "mean_absolute_difference_as_percent_of_the_mean_size": 8.8, "mean_absolute_difference_in_changes_between_members_as_percent_of_their_mean_size": 6.9}, "RPBE against rev-vdW-DF2": {"on_each_member's_sign": {"agree": 2, "disagree": 0}, "on_each_pair's_order": {"agree": 1, "disagree": 0}, "mean_difference": 0.35, "mean_absolute_difference_as_percent_of_the_mean_size": 27.9, "mean_absolute_difference_in_changes_between_members_as_percent_of_their_mean_size": 117.2}}}]}